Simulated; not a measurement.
{"formula": "EuAg2SnS4", "space_group": "I222", "property": "refractive index and optical absorption", "method": {"name": "r²SCAN by independent particles, moved to HSE06's gap, without excitons, local fields, phonons or spin–orbit coupling", "program": "dft", "known_error": "In our test on PbTe, whose gap spin–orbit coupling nearly closes, this method falsely made it a solar cell of 28% efficiency."}, "notes": ["Spin–orbit coupling, which is left out, may change the gap and this spectrum.", "The onsets share the error of HSE06's gap. In our tests on three rock-salt chalcogenides of divalent europium, HSE06's gap was 1 to 1.5 eV narrower than the measured one, and we have no test on its other compounds.", "The remaining notes are on the crystal's structure and ground state.", "r²SCAN can make the volume of a compound of divalent Eu 5% too small.", "r²SCAN puts europium's filled 4f states too high, so the real gap may be much wider than r²SCAN's.", "The ground state's two gaps alone don't show whether spin–orbit coupling has inverted the bands.", "With spin–orbit coupling a gap in r²SCAN is usually too narrow, unless the bands are inverted, so it needn't be nearer the real one than the gap without.", "r²SCAN can choose the wrong magnetic order, or give one to a crystal that really has none."], "caution": "Some of these results are doubtful; see the notes after them.", "values": {"refractive_index_at_long_wavelengths": 2.6, "electronic_permittivity": 6.76, "refractive_index_at_589_nm": 2.68, "refractive_index_at_589_nm_by_polarisation": {"along a": 2.76, "along b": 2.73, "along c": 2.55}, "birefringence_at_long_wavelengths": 0.196, "birefringence_at_589_nm": 0.214, "abbe_number": null, "onset_of_direct_absorption_at_1_per_μm_eV": 1.6, "onset_above_band_gap_eV": 0.58, "onset_of_direct_absorption_at_10_per_μm_eV": 1.77, "direct_absorption_at_589_nm_per_μm": 0.31, "efficiency_of_an_ideal_solar_cell_0.5_μm_thick_by_direct_absorption_percent": 20.1}, "structure": {"cell": {"a": 6.927, "b": 7.088, "c": 7.686}, "sites": [["Ag", "4i", 0, 0, 0.3063], ["Eu", "2b", 0.5, 0, 0], ["Sn", "2d", 0, 0.5, 0], ["S", "8k", 0.2018, 0.3049, 0.1801]], "relaxed_in": "r²SCAN", "starting_structure": "a calculated one from the Open Quantum Materials Database"}, "ground_state": {"method": "r²SCAN", "program": "dft", "energy_above_hull_meV_per_atom": 42, "magnetic_order": "antiferromagnetic", "kind_of_order_is_decided_in_this_method": false}, "notes_on_the_results": {"notes": ["Spin–orbit coupling takes much of r²SCAN's gap, so this spectrum, which lacks it, may be far from the real one.", "Every transition is moved up by 0.72 eV, which makes the least direct gap 1.02 eV, as in HSE06. That is also its band gap.", "The transition across r²SCAN's least direct gap is weak: its Kane energy 2|p|²/m is 0.04 eV, as a mean over polarisations (0.01 along a, 0.06 along b and 0.04 along c). That is summed over the 7 transitions within about 0.03 eV of the lowest. The first transition at that point whose mean Kane energy is 1 eV or more lies 2.25 eV higher.", "Direct absorption that is under 1 per μm, but can still matter in a thick piece, begins at the least direct gap of 1.02 eV.", "The polarisations' onsets lie close together: their spread, from where one reaches 1 per μm to where all do, is 0.04 eV.", "Up to 8 eV, the mean ε₂, smoothed by 0.1 eV, has 6 peaks, of which the lowest in energy and the most prominent are 2.2 at 1.8 eV, 5.9 at 3.9 eV, 6.9 at 5.1 eV and 8.2 at 6.5 eV.", "Light of 589 nm lies above the direct gap, so the index there is the real part of a complex one, which we haven't tested and which can change fast with the wavelength. The mean index rises by 0.4102 from 656 to 486 nm, for an Abbe number of 4.1, which doesn't count, since the crystal absorbs at or near those wavelengths.", "Sunlight (AM1.5G) offers 47.1 mA/cm² above the band gap of 1.02 eV, of which a film 500 nm thick on a mirror, with no reflection at its front, absorbs 30.4. With only the radiative loss of a perfect absorber with that gap, a film's efficiency would be 20.1%. That is as uncertain as the absorption near the edge.", "The shift exceeds the gap that it corrects, so the strength of the absorption near the edge is uncertain. Where that absorption is strong, the index is uncertain too, even at long wavelengths. In a magnet one shift for all transitions is crude, and those within an ion's own shell, which colour many such crystals, are missing. r²SCAN misplaces the f levels of Eu, so the transitions from or to them are unreliable.", "The remaining notes are on the crystal's structure and ground state.", "The magnetic order is undecided, since the lowest states are too close to rank with confidence."]}, "run_times": {"this_property": ["HSE06 single point with band energies (16 atoms, 3×3×3 k-mesh, bands at 7 k-points, spin-polarised): 69 s on 16 vCPUs (Intel Xeon).", "r²SCAN single point with independent-particle optics (16 atoms, 96 k-points, 48-point k-mesh for the optics, 187 bands, k·p interpolation between the k-points, spin-polarised): 80 s on 16 vCPUs (Intel Xeon).", "r²SCAN single point with independent-particle optics (16 atoms, 96 k-points, 1 k-point for the optics, 45 empty bands, spin-polarised): 40 s on 16 vCPUs (Intel Xeon).", "Together these used 50 vCPU-minutes."]}}